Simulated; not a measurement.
{"formula": "Na2LiSc3Se6", "space_group": "C2/m", "property": "effective masses", "method": {"name": "r²SCAN without spin–orbit coupling or phonons, as the bare bands' conductivity masses, averaged over each edge's carriers at 300 K", "program": "The DFT code and BoltzTraP2 26.3.1", "known_error": "In our tests against HSE06 with spin–orbit coupling, r²SCAN's mean masses were 8% off for the electrons of 12 semiconductors and 13% off for the holes of nine, which were mostly too light."}, "notes": ["A carrier's mass is the harmonic mean over directions.", "The distance to the next band is the least at one k-point, among the states within 0.1 eV of the edge.", "Spin–orbit coupling splits a degenerate valence top, and can make the holes' density-of-states mass lighter.", "Coordinates of k are in the reciprocal axes of the conventional cell.", "The remaining notes are on the crystal's structure and ground state.", "The gap in r²SCAN is typically 20 to 30% too narrow, by our tests."], "values": {"electron_mass_mₑ": 0.7, "electron_masses_by_direction_mₑ": {"along b": 0.6, "along a": 0.6, "normal to the ab plane": 1.1}, "electron_density_of_states_mass_mₑ": 1.9, "effective_density_of_conduction_states_at_300_K_per_cm3": 6.6e+19, "conduction_bottom_at": "zone-boundary point k = (0, 1, 0)", "distance_to_the_next_conduction_band_eV": 0.2, "hole_mass_mₑ": 0.59, "hole_masses_by_direction_mₑ": {"along b": 0.41, "along a": 0.42, "normal to the ab plane": 4.1}, "hole_density_of_states_mass_mₑ": 1.3, "effective_density_of_valence_states_at_300_K_per_cm3": 3.9e+19, "valence_top_at": "Γ", "distance_to_the_next_valence_band_eV": 0.0}, "structure": {"cell": {"a": 6.772, "b": 11.729, "c": 7.097, "beta": 108.53}, "sites": [["Na", "4g", 0, 0.3336, 0], ["Li", "2a", 0, 0, 0], ["Sc", "2d", 0, 0.5, 0.5], ["Sc", "4h", 0, 0.167, 0.5], ["Se", "4i", 0.2368, 0, 0.7261], ["Se", "8j", 0.2443, 0.3358, 0.7255]], "relaxed_in": "r²SCAN", "starting_structure": "a calculated one from the Alexandria database"}, "ground_state": {"method": "r²SCAN", "program": "dft", "energy_above_hull_meV_per_atom": 8, "magnetic_order": "none"}, "notes_on_the_results": {"notes": ["Two bands meet at the valence top, to within 5 meV."]}, "run_times": {"this_property": ["r²SCAN single point with band energies, 6 runs (12 atoms, 36 k-points): from 14 s (bands at 64 k-points) to 38 s (bands at 298 k-points) on 16 vCPUs (Intel Xeon), summing to 2.6 min.", "BoltzTraP2, band interpolation and Boltzmann transport (12 atoms, 6 bands, 695 irreducible k-points): 26 s on 4 vCPUs (AMD EPYC).", "Together these used 44 vCPU-minutes."]}}